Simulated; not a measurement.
{"title": "Selective deposition: RuO₄ [ruthenium tetroxide] on a layer of the inhibitor triazole [1,2,4-triazole] on bare TiN(100)", "layer": {"each_molecule_binds_by": "triazole → C₂H₂N₃* + ½ H₂", "molecules_in_the_full_cell": 10, "molecules_per_nm2": 5.6, "note": "The layer is taken as given here, whether or not it would form and last at a process's temperature."}, "notation": "A star marks what is bound to the surface, and an inhibitor's group is written as its formula in square brackets.", "series": [{"series": "Selective deposition: RuO₄ [ruthenium tetroxide] on a layer of triazole [1,2,4-triazole] on each surface", "what_changes": "the surface"}, {"series": "Selective deposition: each precursor on a layer of triazole [1,2,4-triazole] on bare TiN(100)", "what_changes": "the precursor"}, {"series": "Selective deposition: RuO₄ [ruthenium tetroxide] on a layer of each inhibitor on bare TiN(100)", "what_changes": "the inhibitor"}], "method": {"slab": "The slab was cut from the bulk crystal, with 4 atomic layers. The lowest 2 are held at the bulk's places. Its pattern was then repeated in a wider cell. Learned potentials proposed the layer's packing. For this record DFT relaxed all but the 80 held atoms of the slab's 230 (Ti₈₀C₂₀H₂₀N₁₁₀), in a periodic cell of 13.36 by 13.36 Å at 90° (1.78 nm²) that is 27.5 Å high. Those atoms and that height are the full layer's.", "dft": "Plane-wave PAW DFT, with a cutoff of 540 eV (around which the plane waves fade out), a 2×2 mesh of k-points shifted from Γ by 0.5 and 0.5 of a step, Gaussian smearing of 0.2 eV and a dipole correction. Each gas is one molecule in a box, at the same cutoff. Structures were converged on r²SCAN+rVV10's own forces, to 0.05 eV/Å, or at worst 0.1, unless a doubt says otherwise, by our optimiser, in which a learned potential only chooses the next point. Each energy is then a single point with a search for lower electronic states, magnetic ones included. The values in optB88-vdW and rev-vdW-DF2 are such single points on r²SCAN+rVV10's structures, and not those methods' own minima or saddles.", "search": "The structures were proposed by the potential PET-MAD (PET-MAD-S 1.6, learned from r²SCAN without spin), with D3(BJ) added. For binding, the whole precursor was dropped on the layer from up to 24 starts, and the lowest were briefly annealed with the layer. A reaction's own start counts as bound too, unless the potential's way in to it has a hump that would hinder it. A lower start behind such a hump is noted, or listed as a reaction if it binds by over 1.8 eV. Each search's energies count from the lowest, in DFT, of a few forms of the layer alone, among them any lower one that it had itself made. These reactions were searched, unless a note says otherwise: the sort that is fastest on the clean face and up to two others, at the roomiest places that the layer leaves, and the likeliest of a few sorts of attack on the inhibitor. For each, the precursor was lowered into the layer from up to 24 starts, held with its bonds half made, and annealed. The lowest structures were climbed to saddles, or scanned along those bonds. Where the top was low, the precursor was also drawn back out by stages, to look for a higher point on its way in. DFT then converged the best path's top and its products, but didn't follow the path between them. A saddle has a negative curvature in DFT along the reacting bonds, and may have soft unstable motions besides. Where none was reached, the top is a structure that springs held, without the springs' energy, which can lie above or below the true saddle. Where the way in has a top too, the values are for the one whose free energy at 500 K is estimated to be higher, and each rate takes whichever is higher by its own method and temperature. A second learned potential also annealed some of the best structures, and its structure is used where DFT found that clearly lower. A lower pose or path, or another reaction altogether, may exist.", "warnings": "The optimiser's points go through the program's interface for dynamics, which can warn of a trajectory's energy whenever the search jumps to an unrelated structure. A real change of electronic state at a given structure shows against its single point, and is then listed as a doubt.", "states": "All of these are r²SCAN+rVV10's, unless a key names another method. An atom's number is its place in the cell, and a bonded neighbour is any atom within about 1.3 times the sum of the covalent radii, which at a saddle can be a mere contact. Energies count from the surface before the step, with any arriving gas far away. Atoms' moments are Hirshfeld's. The dipole is the whole cell's, and is positive where its positive end is on top. The room above a site is the mean distance to the inhibitors' nearest heavy atom from points 1.5, 3 and 4.5 Å above it, each counted up to 6 Å. Positions are those of the precursor and the atoms that hold it, with the vacuum along +z.", "rates": "Rates are by transition-state theory, from each named method's energies on r²SCAN+rVV10's structures, with a value for each temperature. The spread is the range of the methods' logarithms. rev-vdW-DF2 and optB88-vdW are close kin, so their agreement shows little. Gases are ideal, with their translation, rigid rotation, symmetry number and spin. Vibrations from the clean face are r²SCAN+rVV10's harmonic ones for the same sort of state without the inhibitor, so they leave out any entropy that crowding takes. Estimated vibrations come from a rule of ours, which turns a gas's rigid motions into soft vibrations and is fitted to calculated ones, so their prefactors are only typical ones. On 919 calculated states, most of them outside that fit, it misses the free energy's thermal part by 12% on average (about 13-fold in a rate at 280 °C), and by far more with bulky ligands, so it's shifted to match a like calculated state where there is one. Every site is taken to cover 0.2 nm², to match the calculated one, to ignore its neighbours and to trap each molecule that strikes it while it's empty. Desorption follows from that by detailed balance. “At once” marks a constant over kT/h, about 10¹³ s⁻¹, where this theory fails and no spread is given. A reaction's rate is how fast an unreacted site is converted for good, if that were its only reaction. A product can fall back until its by-product leaves, or until a further step uses it up, which is assumed to take a second. Only the time that a site spends unreacted is counted, so a rate can exceed that step's. The rate includes the wait for a molecule, so it can't exceed the collisions, and methods that all reach that limit may still differ on the barrier. Tunnelling, other conformers and a weakly bound molecule's free gliding are left out, so the spread isn't the whole error. These are single steps on an ideal face, and not rates of growth."}, "known_errors": ["This method's transition states missed our check against measurements: r²SCAN+rVV10 put 18 of 19, mostly of small molecules on silicon and metals, lower against the gas than experiments do, and was off by 0.38 eV on average (76% of their mean size, or 3.7 decades in a rate at 250 °C), and rev-vdW-DF2 by 0.30 eV (59%). A second check judged r²SCAN+rVV10's mean errors by pass marks that we fixed beforehand. Its measurements are mostly of small molecules, and its desorptions mostly of weakly bound ones, near 200 K. The 55 free-energy barriers to desorption from metals were 22% off, mostly too high, which passes, but is no better than guessing one value for all (rev-vdW-DF2 was 30% off, mostly too low, and misses). Without Au and Ag r²SCAN+rVV10's error is 32%, which would miss. The 31 on bare oxides and graphite were 18% off, which passes (rev-vdW-DF2 was 29% off, and misses). The 20 prefactors of desorption were 1.5 decades off, mostly too high, which only just passes, but is no better than guessing one value for all. The 16 free-energy barriers to a first reaction on metals were 26% off, mostly too low, which misses (rev-vdW-DF2 was 26% off, mostly too low, and misses). The 14 free-energy barriers to a layer's decomposition on metals were 51% off, mostly too high, which misses, and is no better than guessing one value for all (rev-vdW-DF2 was 50% off, and misses). The worst was four times too high, in a perfect layer that left its fragments no free site, and 3 more layers gave no value. The 10 chances that a precursor reacts at a collision were 4.2 decades off, too high in 8, which misses, and is no better than guessing one value for all (rev-vdW-DF2 was 4.0 decades off, too high in 8, and misses). About half of those references are our estimates from the dose that saturates a face, whereas the calculation is for its best site. The 12 chances that H₂ or CH₄ reacts at a collision with a metal were 1.6 decades off, too high in 12, which passes (rev-vdW-DF2 was 1.0 decades off, too high in 10, and passes). The 43 full layers' densities were 27% off, which misses. On metals the outcome was right for 42 of 43 molecules that react on heating, and 18 of 27 that leave whole, which misses. Another 5 of its slowest cases hadn't ended. No rate was checked for a precursor of Mo, Ru or Hf, on a native oxide, or for any precursor on a layer.", "The layer is one packing in a small periodic cell, on an ideal slab, and a missing molecule repeats in every cell. A real layer has a range of gaps, and boundaries and dirt, and can spread aside to make room. A co-reactant can also change it, as by hydrolysing a silane's remaining ligands. So these numbers don't say whether a real film grows. No barrier in a layer has been checked against a measurement.", "Forty cases on layers were searched again, from another seed and with twice the effort. In r²SCAN+rVV10, 76 bound states moved by 0.06 eV on average (5% of the binding), and three were lower by 0.2 to 0.9 eV. 126 reactions' tops moved by 0.15 eV (13% of their mean distance from the gas's level): 12 were lower by 0.2 to 1.3 eV, and 14 higher by 0.2 to 1.0. So the fastest rate at 250 °C moved over a hundredfold on 17 of 75 faces. Both searches share their potentials and their rules for sites, and can miss the same path.", "Outside the rates, energies are electronic ones, extrapolated to no smearing, with no zero-point, thermal or entropy terms and no spin–orbit coupling. They hold for this slab and coverage, and the slab's size wasn't varied for this case.", "These are calculated steps on ideal slabs, and no forecast of whether or where a film grows, even where the methods agree. A rule that we built on such steps called 22 of 50 published cases of selective deposition rightly (44%), where always saying “no selectivity” gets 25."], "on_the_full_layer": {"the_layer_alone": {"room_above_the_roomiest_site_Å": 2.6, "work_function_eV": 6.15, "dipole_e_Å": -3.63}, "binding": {"value": {"quantity": "adsorption energy of the whole precursor, which is negative where it binds", "eV": {"r²SCAN+rVV10": -0.53, "optB88-vdW": -0.54, "rev-vdW-DF2": -0.4}, "agreement": "The slab's 3 methods with dispersion agree on the sign, and span 0.14 eV, or 26% of r²SCAN+rVV10's value."}, "held_by": "no bond or hydrogen bond, going by distances", "shortest_distances_Å": {"its O to an inhibitor's H": 2.38}, "height_of_its_Ru_above_the_undisturbed_layer's_highest_heavy_atom_Å": 2.3, "bader_charge_of_the_bound_molecule_e": -0.13}, "reactions": [{"sort": "scission of its Ru–O bond", "equation": "RuO₄ → RuO₃* + O*"}, {"sort": "an attack at a C–H bond of the inhibitor's, whose carbon is bonded to N", "equation": "[C₂HN₃]H* + RuO₄ → [C₂HN₃]ORuO₂(OH)*", "outcome": "DFT converged a saddle, which in the learned potential leads from the whole precursor to the products. On the way in between the inhibitors, the potential found no hump that lay above both its own top of the reaction and a level 1.1 eV under the gas.", "values": [{"quantity": "energy of the saddle, from the layer and the gas apart", "eV": {"r²SCAN+rVV10": 0.94, "optB88-vdW": 1.01, "rev-vdW-DF2": 1.14}, "agreement": "The slab's 3 methods with dispersion agree on the sign, and span 0.20 eV, or 21% of r²SCAN+rVV10's value."}, {"quantity": "barrier, from the bound precursor to the saddle", "eV": {"r²SCAN+rVV10": 1.47, "optB88-vdW": 1.55, "rev-vdW-DF2": 1.53}, "agreement": "The slab's 3 methods with dispersion span 0.08 eV, or 5% of r²SCAN+rVV10's value."}, {"quantity": "reaction energy with all the products on the surface, from the layer and the gas apart", "eV": {"r²SCAN+rVV10": -1.98, "optB88-vdW": -1.62, "rev-vdW-DF2": -1.51}, "agreement": "The slab's 3 methods with dispersion agree on the sign, and span 0.47 eV, or 24% of r²SCAN+rVV10's value."}], "states": [{"state": "the reaction's top", "energy_eV": 0.94, "lengths_Å": {"H180–O232": 1.9, "C175–O233": 1.51, "C175–H180": 1.12}, "height_of_its_Ru_above_the_undisturbed_layer's_highest_heavy_atom_Å": 1.5, "bonded_neighbours_Å": {"C175": "H180 1.12, N176 1.41, N179 1.42, O233 1.51", "H180": "C175 1.12", "O232": "Ru231 1.73", "O233": "C175 1.51, Ru231 1.85"}, "bader_charges_e": {"C175": 1.04, "H180": 0.12, "O232": -0.64, "O233": -0.84}, "moments_muB": {"cell": 0.65, "C175": 0.01, "H180": -0.01, "O232": 0.24, "O233": -0.01}, "work_function_eV": 6.32, "dipole_e_Å": -3.8}, {"state": "the products on the surface", "energy_eV": -1.98, "lengths_Å": {"H180–O232": 0.98, "C175–O233": 1.3, "C175–H180": 2.58}, "height_of_its_Ru_above_the_undisturbed_layer's_highest_heavy_atom_Å": 1.4, "bonded_neighbours_Å": {"C175": "O233 1.30, N176 1.34, N179 1.34", "H180": "O232 0.98", "O232": "H180 0.98, Ru231 1.87", "O233": "C175 1.30, Ru231 1.96"}, "bader_charges_e": {"C175": 1.72, "H180": 0.6, "O232": -0.94, "O233": -1.16}, "work_function_eV": 6.39, "dipole_e_Å": -3.87}]}], "rates": {"celsius": [150, 250, 350], "gas_pressure_Pa": 10, "log10_collisions_with_a_site_per_second": [4.3, 4.3, 4.2], "the_whole_molecule": {"vibrations": "estimated", "entropy_of_adsorption_J_per_mol_K_at_250_C_and_1_bar": -141, "desorption": {"log10_prefactor_per_second_at_250_C": 15.4, "arrhenius_activation_energy_eV_at_250_C": {"r²SCAN+rVV10": 0.42, "rev-vdW-DF2": 0.28, "optB88-vdW": 0.42}, "log10_rate_constant_per_second": {"r²SCAN+rVV10": [10.4, 11.4, 12.0], "rev-vdW-DF2": [12.0, 12.7, 13.1], "optB88-vdW": [10.3, 11.3, 12.0], "spread": [1.7, 1.4, 1.1]}}, "log10_share_of_sites_taken_if_it_did_not_react": {"r²SCAN+rVV10": [-6.1, -7.1, -7.8], "rev-vdW-DF2": [-7.7, -8.4, -8.9], "optB88-vdW": [-6.0, -7.1, -7.7], "spread": [1.7, 1.3, 1.2]}}, "reactions": [{"equation": "RuO₄ → RuO₃* + O*"}, {"equation": "[C₂HN₃]H* + RuO₄ → [C₂HN₃]ORuO₂(OH)*, where the inhibitor's group is in square brackets", "vibrations": "estimated", "over_its_transition_state_from_the_bound_molecule": {"log10_prefactor_per_second_at_250_C": 10.8, "log10_rate_constant_per_second": {"r²SCAN+rVV10": [-6.2, -3.0, -0.7], "rev-vdW-DF2": [-7.0, -3.6, -1.3], "optB88-vdW": [-7.1, -3.7, -1.4], "spread": [0.9, 0.7, 0.7]}}, "log10_rate_per_site_per_second_if_it_were_the_only_reaction": {"r²SCAN+rVV10": [-12.3, -10.1, -8.5], "rev-vdW-DF2": [-14.7, -12.0, -10.2], "optB88-vdW": [-13.2, -10.8, -9.1], "spread": [2.4, 1.9, 1.7]}}]}}, "on_the_layer_with_one_molecule_missing": {"the_layer_alone": {"room_above_the_roomiest_site_Å": 2.7, "work_function_eV": 5.98, "dipole_e_Å": -3.45}, "binding": {"value": {"quantity": "adsorption energy of the whole precursor, which is negative where it binds", "eV": {"r²SCAN+rVV10": -5.55, "optB88-vdW": -4.82, "rev-vdW-DF2": -4.32}, "agreement": "The slab's 3 methods with dispersion agree on the sign, and span 1.23 eV, or 22% of r²SCAN+rVV10's value."}, "held_by": "bonding of its O to the face's Ti", "shortest_distances_Å": {"its O to the face's Ti": 1.76}, "height_of_its_Ru_above_the_undisturbed_layer's_highest_heavy_atom_Å": -1.1, "bader_charge_of_the_bound_molecule_e": -1.98}, "reactions": [{"sort": "scission of its Ru–O bond", "equation": "RuO₄ → RuO₃* + O*"}], "not_searched": ["No further reaction was searched, since in the learned potential the precursor reacts freely with the face itself."], "note_on_the_rates": "The bound precursor hardly leaves at these temperatures, so its metal is taken up however slowly it then reacts.", "rates": {"celsius": [150, 250, 350], "gas_pressure_Pa": 10, "log10_collisions_with_a_site_per_second": [4.3, 4.3, 4.2], "the_whole_molecule": {"vibrations": "estimated", "entropy_of_adsorption_J_per_mol_K_at_250_C_and_1_bar": -187, "desorption": {"log10_prefactor_per_second_at_250_C": 17.8, "arrhenius_activation_energy_eV_at_250_C": {"r²SCAN+rVV10": 5.53, "rev-vdW-DF2": 4.29, "optB88-vdW": 4.79}, "log10_rate_constant_per_second": {"r²SCAN+rVV10": [-48.1, -35.5, -26.9], "rev-vdW-DF2": [-33.3, -23.5, -16.9], "optB88-vdW": [-39.3, -28.4, -21.0], "spread": [14.8, 12.0, 10.0]}}, "log10_share_of_sites_taken_if_it_did_not_react": {"r²SCAN+rVV10": [0.0, 0.0, 0.0], "rev-vdW-DF2": [0.0, 0.0, 0.0], "optB88-vdW": [0.0, 0.0, 0.0], "spread": [0.0, 0.0, 0.0]}}, "reactions": [{"equation": "RuO₄ → RuO₃* + O*"}]}}, "run_times": ["annealing of the layer with the learned potential PET-MAD and D3(BJ), 2 runs (223 to 230 atoms): 600 to 732 s each on 16 vCPUs (AMD EPYC).", "search for the precursor's poses on the layer with the learned potential PET-MAD and D3(BJ), 2 runs (228 to 235 atoms): 859 to 972 s each on 16 vCPUs (AMD EPYC, Intel Xeon).", "search for the precursor's reaction in the layer with the learned potential PET-MAD and D3(BJ), 3 runs (228 to 235 atoms): 2,832 to 7,707 s each on 16 vCPUs (AMD EPYC, Intel Xeon).", "r²SCAN+rVV10 relaxation of a molecule in the DFT code, with the learned potential PET-MAD choosing the steps (5 atoms): 27 s on 8 vCPUs (AMD EPYC).", "r²SCAN+rVV10 single point of a molecule in the DFT code, with a search for lower electronic states (5 atoms): 35 s on 8 vCPUs (AMD EPYC).", "r²SCAN+rVV10 relaxation, with the learned potential PET-MAD choosing the steps, 10 runs (223 to 235 atoms): 100 to 1,859 s each on 16 vCPUs (AMD EPYC, Intel Xeon).", "anneals by molecular dynamics, and relaxations with a learned potential, and not DFT, 6 runs (228 to 235 atoms): 155 to 219 s each on one shared H100.", "r²SCAN+rVV10 single point, with a search for lower electronic states, 11 runs (223 to 235 atoms): 1,161 to 6,744 s each on 16 vCPUs (AMD EPYC, Intel Xeon).", "r²SCAN+rVV10 search for a saddle in the DFT code, with the learned potential PET-MAD choosing the steps, 4 runs (228 to 235 atoms): 2,080 to 5,200 s each on 16 vCPUs (AMD EPYC, Intel Xeon).", "r²SCAN+rVV10 held relaxation, with the learned potential PET-MAD choosing the steps (235 atoms): 1,245 s on 16 vCPUs (Intel Xeon).", "r²SCAN+rVV10 held relaxation, with the learned potential PET-MAD choosing the steps (235 atoms): 897 s on 32 vCPUs (AMD EPYC).", "r²SCAN+rVV10 single point, with a search for lower electronic states, 2 runs (235 atoms): 942 to 1,061 s each on 32 vCPUs (AMD EPYC, Intel Xeon).", "r²SCAN+rVV10 search for a saddle in the DFT code, with the learned potential PET-MAD choosing the steps (235 atoms): 2,052 s on 32 vCPUs (AMD EPYC).", "rev-vdW-DF2 single point, with a search for lower electronic states, 8 runs (223 to 235 atoms): 359 to 1,854 s each on 16 vCPUs (AMD EPYC, Intel Xeon).", "optB88-vdW single point, with a search for lower electronic states, 8 runs (223 to 235 atoms): 470 to 2,250 s each on 16 vCPUs (AMD EPYC, Intel Xeon).", "rev-vdW-DF2 single point of a molecule in the DFT code, with a search for lower electronic states (5 atoms): 14 s on 8 vCPUs (AMD EPYC).", "optB88-vdW single point of a molecule in the DFT code, with a search for lower electronic states (5 atoms): 13 s on 8 vCPUs (AMD EPYC).", "a run of the DFT code that needed more memory, 2 runs (235 atoms): 895 to 1,216 s each on 16 vCPUs (AMD EPYC, Intel Xeon).", "rev-vdW-DF2 single point, with a search for lower electronic states, 3 runs (235 atoms): 418 to 619 s each on 32 vCPUs (AMD EPYC).", "optB88-vdW single point, with a search for lower electronic states, 3 runs (235 atoms): 296 to 745 s each on 32 vCPUs (AMD EPYC, Intel Xeon)."]}